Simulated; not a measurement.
{"formula": "Na2InPuBr6", "space_group": "R3", "property": "magnetic ordering temperature, exchange couplings and magnons", "method": {"name": "r²SCAN+U (U = 1 eV on Pu) fit to collinear orders' energies, with a classical Monte Carlo", "program": "The DFT code and UppASD 6.0.2", "known_error": "Our tests had too few crystals with such spins to give its error."}, "notes": ["These values belong to the calculated collinear order, which may well not be the real one, and another order would have others.", "The couplings are from the energies of collinear orders, with the relaxed crystal held. 10 runs were made, in cells of up to 40 atoms. The k-meshes have 12 to 18 points. The order's distortion, which is averaged out of the structure, is left out of these runs too. It lowers the calculated order, so the model can understate that order's stability and its ordering temperature.", "The Curie–Weiss temperature is much rougher than an ordering temperature, and can have the wrong sign where couplings compete.", "With the same couplings, quantum spins S would have mean-field and Curie–Weiss temperatures (S + 1)/S times as large as these classical ones.", "With a U the couplings and magnons may still be too strong. Classical spins order too low, which can hide that in the temperature.", "The remaining notes are on the crystal's structure and ground state.", "r²SCAN+U can choose the wrong magnetic order, or give one to a crystal that really has none."], "caution": "Some of these results are doubtful; see the notes after them.", "structure": {"cell": {"a": 7.564, "c": 20.65}, "sites": [["Na", "3a", 0, 0, 0], ["Na", "3a", 0, 0, 0.486], ["In", "3a", 0, 0, 0.1966], ["Pu", "3a", 0, 0, 0.6793], ["Br", "9b", -0.0018, 0.3422, 0.4172], ["Br", "9b", 0.0188, 0.6179, 0.2554]], "relaxed_in": "r²SCAN+U (U = 1 eV on Pu)", "starting_structure": "a calculated one from the Alexandria database"}, "values": {"curie_temperature_K": null}, "ground_state": {"method": "r²SCAN+U", "program": "dft", "energy_above_hull_meV_per_atom": 18, "magnetic_order": "ferromagnetic", "kind_of_order_is_decided_in_this_method": false}, "notes_on_the_results": {"notes": ["The fit is too poor for any of the figures below to be given as a value. Such a misfit comes from couplings of more than two spins, from orbitals that are filled differently in different orders, or from longer couplings than could be fitted.", "They are fitted to E = −Σ J e·e over pairs of unit vectors, so a positive J favours parallel spins. There are 2 couplings, out to 8.2 Å, which take in those of longer bonds. The fit misses the energies by 0.01 meV per spin, where those energies span 0.09 meV per spin. The spins are Pu 5.0 μB, by the orders' net moments. Spin–orbit coupling is left out, and the functional describes the f moments of Pu badly, so what follows may be far from the truth.", "The chief couplings in meV, each with the first atom's number of such neighbours: Pu–Pu +0.01 (6 at 7.56 Å), +0.01 (6 at 8.15 Å).", "All of one atom's couplings add up to: Pu +0.11 meV.", "In the model this order is stable against every small turn, so no spiral, canting or other order lies lower.", "In a classical Monte Carlo (UppASD) it orders at 0.35 K, against 0.44 K in mean field. The Curie–Weiss temperature is +0.44 K for these classical spins.", "Magnons, by UppASD's linear spin-wave theory without anisotropy: their band is 0.06 meV wide, and the stiffness D of ħω = Dq² is 0.46 meV Å². That is an exchange stiffness A of 0.00 pJ/m.", "The remaining notes are on the crystal's structure and ground state.", "The ground state's moments on plutonium are the spins alone, without the orbital moments that spin–orbit coupling brings. The real moments on plutonium, and their order, may be quite different, or they may vanish.", "The magnetic order is undecided, since the lowest states are too close to rank with confidence. The spins lie 7.6 Å or more apart and hardly couple, so they would be paramagnetic at all but the lowest temperatures.", "The gap depends on the order: in r²SCAN+U and on the same k-points, another state, with opposed spins and no net moment, has a gap that is 0.07 eV wider.", "An order of the f orbitals strains the crystal by up to 0.2% and shifts atoms by up to 0.04 Å, which is averaged out in the structure that is given."]}, "run_times": {"this_property": ["r²SCAN+U single point, 8 runs (spin-polarised): from 41 s (20 atoms, 18 k-points) to 8.1 min (40 atoms, 12 k-points) on 16 vCPUs, summing to 18 min.", "r²SCAN+U single point, 2 runs (20 atoms, 16 k-points, spin-polarised): 2.5 to 4.4 min each on 4 vCPUs (Intel Xeon).", "UppASD, classical Heisenberg Monte Carlo temperature scan with the model's ground state and spin waves (1 spin and 6 couplings per cell, supercells of some thousands of spins): 24 s on 16 vCPUs (AMD EPYC).", "Together these used 5.5 vCPU-hours."]}}